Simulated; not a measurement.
{"formula": "La2Ag4InAl3", "space_group": "P-4m2", "property": "orbital make-up of the electronic states", "method": {"name": "r²SCAN, with Löwdin's projections of the states", "program": "our DFT code", "known_error": "In our tests on 61 crystals, our DFT code and VASP agreed within 0.05 eV on a centre and 1 point on a share nine times in ten, but another choice of orbitals often changes a share by 10 to 60% of itself, and typically moves a centre by 0.1 eV, or by 0.3 for an early metal's d and 0.7 for a metal's p."}, "notes": ["Our DFT code projects the states on free atoms' orbitals, made orthogonal by Löwdin's method, and our own script averages over energy, so counts and shares are approximate.", "A shell's centre is the mean energy of the middle 80% of its filled states, over all its element's atoms, and its marks are the means around their 10% and 90% points. Its count includes its share of the bonds, so a formally empty shell has one too.", "Energies are from the Fermi level, and states are counted down to −12 eV, or −17 for La 5d, In 5s, In 5p and Al 3p. A shell may have gaps between its marks, so its centre is a mean and needn't be a level. Weight in a distant band can pull a mark far out, and the centre too.", "Densities of states are of both spins, and are converged to about 5%, except beside narrow peaks and in dips. Those at the Fermi level are averaged over about 0.1 eV, so beside a steep edge they take in its tail.", "The rest of the states lies in shells that aren't named, such as most elements' outer s, or in no orbital, as between the atoms. Most metals' empty p shells aren't projected on, so their neighbours' counts and shares take in part of that weight.", "The d shell of La is wide enough to take in part of the neighbours' states, so its weight in the filled states and at the Fermi level can be too high.", "The f shell of La is empty in the free atom, so its count is mixed in from other states, and its weight in the filled states and at the Fermi level depends much on the projection.", "These states are calculated without spin–orbit coupling, which would split In 5p."], "structure": {"cell": {"a": 4.473, "c": 11.054}, "sites": [["La", "2g", 0, 0.5, 0.2435], ["Ag", "1a", 0, 0, 0], ["Ag", "1b", 0.5, 0.5, 0], ["Ag", "2g", 0, 0.5, 0.6435], ["In", "1c", 0.5, 0.5, 0.5], ["Al", "1d", 0, 0, 0.5], ["Al", "2g", 0, 0.5, 0.8748]], "relaxed_in": "r²SCAN", "starting_structure": "a calculated one from the Alexandria database"}, "values": {"filled_shells": {"La 5d": {"electrons_per_atom": 2.1, "centre_eV": -1.89, "lower_mark_eV": -5.9, "upper_mark_eV": -0.2}, "La 4f": {"electrons_per_atom": 0.1, "centre_eV": -1.53, "lower_mark_eV": -5.3, "upper_mark_eV": -0.2}, "Ag 4d": {"electrons_per_atom": 9.7, "centre_eV": -5.34, "lower_mark_eV": -6.1, "upper_mark_eV": -4.5}, "In 5s": {"electrons_per_atom": 1.2, "centre_eV": -5.77, "lower_mark_eV": -8.1, "upper_mark_eV": -1.8}, "In 5p": {"electrons_per_atom": 2.3, "centre_eV": -2.61, "lower_mark_eV": -6.3, "upper_mark_eV": -0.4}, "Al 3p": {"electrons_per_atom": 2.4, "centre_eV": -2.25, "lower_mark_eV": -5.9, "upper_mark_eV": -0.3}}, "states_at_the_fermi_level_per_eV_per_atom": 0.62, "mean_states_per_eV_per_atom_in_ranges_from_the_fermi_level": {"−1.5 to 0 eV": 0.57, "−0.3 to 0 eV": 0.62, "0 to 0.3 eV": 0.53, "0 to 1.5 eV": 0.39}, "shares_at_the_fermi_level_percent": {"La 5d": 41, "Al 3p": 33, "In 5p": 7, "Ag 4d": 6, "La 4f": 3, "In 5s": 1, "the rest": 10}, "states_at_the_fermi_level_per_eV_per_atom_of_its_element": {"La 5d": 1.27, "La 4f": 0.094, "Ag 4d": 0.088, "In 5s": 0.034, "In 5p": 0.44, "Al 3p": 0.69}}, "ground_state": {"method": "r²SCAN", "program": "our DFT code", "energy_above_hull_meV_per_atom": 51, "magnetic_order": "none"}, "notes_on_the_results": {"notes": ["Within 1.5 eV of the Fermi level the density of states, per eV and atom and averaged over about 0.1 eV, is highest (0.74) at −0.55 eV. It stays above half of that from −1.48 to +0.93 eV. Within 1.5 eV of the Fermi level it is lowest (0.21) at the upper end of that range."]}, "run_times": {"this_property": ["Our DFT code, r²SCAN single point with density of states (10 atoms, 256 k-points, 1,350-point k-mesh for the density of states): 30 s on 16 vCPUs (AMD EPYC)."]}}